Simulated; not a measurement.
{"title": "the first reaction of F₂ near the Si–Si back bond of (*Si)₂(*SiH)SiH, on Si(100)-(2×1), with one H on each dimer atom", "sort": "an etchant's first reaction at a bond", "process": "chemical etching, by neutral molecules or atoms in a vacuum, with no ions, light or solvent", "equation": "the surface + F₂(g) → F (on a further Si45) + F (on its neighbour Si48), with the surface's Si33–Si45 and Si36–Si48 parted, and Si33–Si36 formed", "notation": "A star marks an atom that is bound to the rest of the solid, a dot a dangling bond, and (g) one molecule or atom in the gas.", "surface": "Si(100)-(2×1), with one H on each dimer atom.", "molecules": ["F₂, fluorine"], "method": {"slab": "The slab was cut from the bulk crystal, with 7 atomic layers and an H-capped back. The lowest 2 layers and their H are held. For this record DFT relaxed all but the 32 held atoms of the slab's 80 (Si₅₆H₂₄), in a periodic cell of 10.87 by 10.87 Å at 90° (1.18 nm²) that is 25 Å high.", "dft": "Plane-wave PAW DFT, with a cutoff of 570 eV (around which the plane waves fade out), a 2×2 mesh of k-points shifted from Γ by 0.5 and 0.5 of a step, Gaussian smearing of 0.01 eV and a dipole correction. Each gas is one molecule in a box, at the same cutoff. Structures were converged on r²SCAN+rVV10's own forces, to 0.03 eV/Å unless a doubt says otherwise, by our optimiser, in which a learned potential only chooses the next point. Each energy is then a single point with a search for lower electronic states, magnetic ones included. The values in HSE06-D3(BJ), rev-vdW-DF2, RPBE and ωB97M-V are such single points on r²SCAN+rVV10's structures, and not those methods' own minima or saddles. RPBE has no dispersion term, so can put a state that dispersion binds, as it does a large adsorbed molecule, far too high.", "search": "Paths were searched with the potential PET-MAD (PET-MAD-S 1.6, learned from r²SCAN without spin), with D3(BJ) added. From 5 choices of reacting atoms it relaxed 80 poses with the bonds half made, tried to climb from 16 of them to saddles, and drove the bonds from 10 other starts, and found 10 paths, repeats included. The choices were of these sorts: end on; side on. One of the lowest paths was then tried in DFT. A lower path, or another reaction altogether, may exist. Any barrier between the gas and the path's start wasn't searched for in DFT. Beside those counts, a second search from 40 new starts, with another learned potential, offered DFT no further path. Paths that begin after some other reaction were refused.", "zero_point_terms": "They are harmonic, from the vibrations of 10 atoms at and around the reacting bonds, with all the others held."}, "known_errors": ["Where 17 saddles from the same search were set against experiments, mostly for small molecules on silicon and metals, r²SCAN+rVV10's energy from the gas was off by 0.38 eV on average (70% of their mean size), and too low in 16. Against seven measured activation energies of eliminations from silanes, halodisilanes and germanes in the gas, r²SCAN+rVV10 with zero-point terms was off by 0.18 eV on average (8%), and missed our mark on the changes between like reactions (0.28 eV off, or about 100% of their mean size). On those molecules ωB97M-V (7%) and CCSD(T) (5%) met our marks. The highest step of one atom's removal didn't predict the measured activation energies of eight whole etches of Si and SiO₂, and missed our mark. Three of those, all by halogens or their atoms, had a stage for which no path to a stable product was found, and the other five were off by 0.8 eV on average (about 80%).", "In a random 44 steps with a whole barrier, a harder search from another seed moved that by a mean 0.04 eV (3%), and lowered no highest saddle by over 0.05 eV, but in two it found only a barrier 0.3 or 0.5 eV (5 or 48%) higher. Of eight with a partial or stray path, it lowered one by 1.05 eV (75% of those barriers' mean). Of 11 with no barrier, it gave a saddle in one. ", "Energies are electronic ones, extrapolated to no smearing, with no zero-point, thermal or entropy terms and no spin–orbit coupling. They hold for this slab and coverage, and the slab's size wasn't varied for this case.", "Only this bond was searched, so the etchant may react more easily at another. "], "doubts": ["This is the flat monohydride, whereas a wafer that was last cleaned in HF is rougher and richer in H.", "Some of these results are doubtful; see the notes after them."], "reacting_bonds": {"mechanism_searched": "A search for the cleavage of just this bond found no path from the whole etchant and surface. So this one asked only for one F–F bond's parting beside it, and the equation tells what followed.", "how_the_search_began": "end on", "bonds_to_break": ["F81–F82"], "pairs_that_the_search_drew_together": ["Si48–F81"]}, "outcome": "No barrier was found along this path. DFT followed it downhill to the reacted state. It starts 0.12 eV below the reactants apart, with the gas's nearest atom 2.8 Å from one of the surface's.", "values": [{"quantity": "barrier from the path's start to its end", "definition": "No saddle was found, in r²SCAN+rVV10. The other methods didn't test that.", "eV": {"r²SCAN+rVV10": 0.0}}, {"quantity": "reaction energy", "definition": "The energy of the path's end less that of the reactants apart. It's negative where the step releases energy. The product is the minimum in which this path ends, and may not be the lowest.", "eV": {"r²SCAN+rVV10": -6.03, "HSE06-D3(BJ)": -5.71, "rev-vdW-DF2": -5.81, "RPBE": -5.22, "ωB97M-V": -6.11}, "agreement": "The slab's 4 methods with dispersion agree on the sign, and span 0.40 eV, or 7% of r²SCAN+rVV10's value. RPBE, without dispersion, has the same sign as r²SCAN+rVV10.", "zero_point_term_to_add_eV": {"r²SCAN+rVV10": 0.05}}], "states": {"about": "All of these are r²SCAN+rVV10's, unless a key names another method. An atom's number is its place in the cell, and a bonded neighbour is any atom within about 1.3 times the sum of the covalent radii, which at a saddle can be a mere contact. Energies count from the surface before the step, with any arriving gas far away. Stiff vibrations are the harmonic ones above 1300 cm⁻¹, of the atoms around the reacting bonds alone. Bader's charges are left out where their basins were doubtful, and on a slab with covalent bonds between like atoms, where their signs can mislead. Löwdin's are on another scale, and are too positive by the electrons that their orbitals miss, as their mean shows. A slab's gap and edges are those of the whole thin slab at its k-points, surface states and underside included, so they aren't the material's own. Those points omit Γ, so they can overstate even the slab's gap, and serve only to compare states. Where a molecule has no bound empty level, its LUMO is a state of its box. The dipole is the whole cell's, and is positive where its positive end is on top.", "in_order": [{"state": "the surface before the step", "is": "a minimum", "stiff_vibrations_per_cm": [2156, 2159], "bonded_neighbours_Å": {"Si48": "Si36 2.35, Si56 2.36, Si49 2.36, Si33 2.38"}, "loewdin_charges_e": {"Si48": 0.02, "mean of all atoms": 0.04}, "gap_eV": {"r²SCAN+rVV10": 1.69, "HSE06-D3(BJ)": 2.12}, "band_edges_from_the_vacuum_eV": {"r²SCAN+rVV10": {"highest_filled": -5.24, "lowest_empty": -3.56}, "HSE06-D3(BJ)": {"highest_filled": -5.49, "lowest_empty": -3.37}}, "dipole_e_Å": 0.04}, {"state": "the arriving gas", "is": "a molecule of F₂", "lengths_Å": {"F81–F82": 1.4}, "bonded_neighbours_Å": {"F81": "F82 1.40", "F82": "F81 1.40"}, "loewdin_charges_e": {"F81": 0.02, "F82": 0.02, "mean of all atoms": 0.02}, "homo_lumo_gap_eV": {"r²SCAN+rVV10": 4.73, "HSE06-D3(BJ)": 7.19}}, {"state": "the path's start", "is": "no minimum, but the point from which DFT's free relaxation began, as the potential's search placed it", "energy_eV": -0.12, "lengths_Å": {"F81–F82": 1.46, "Si48–F81": 3.89}}, {"state": "the path's end", "is": "a minimum", "energy_eV": -6.03, "lengths_Å": {"F81–F82": 2.7, "Si48–F81": 2.97}, "stiff_vibrations_per_cm": [2146, 2147], "bonded_neighbours_Å": {"Si48": "F82 1.63, Si33 2.33, Si49 2.37, Si56 2.37", "F81": "Si45 1.62", "F82": "Si48 1.63"}, "loewdin_charges_e": {"Si48": 0.67, "F81": -0.47, "F82": -0.48, "mean of all atoms": 0.04}, "gap_eV": {"r²SCAN+rVV10": 1.62, "HSE06-D3(BJ)": 2.06}, "dipole_e_Å": 0.01, "other_bonds_since_the_reactants": "Si33–Si36, Si45–F81 and Si48–F82 formed, and Si33–Si45 and Si36–Si48 parted"}]}, "structures": {"about": "Positions in Å of the reacting groups and the atoms that hold them, with the vacuum along +z. The minima and saddles are r²SCAN+rVV10's. The slab is periodic in its plane, so two bonded atoms may be printed a cell apart.", "the path's start": "Si33 0.00 5.43 12.50; Si36 2.72 2.72 12.24; Si45 -1.43 6.87 13.73; Si48 1.44 4.00 13.75; Si49 3.23 4.93 14.96; Si56 0.51 2.20 14.96; F81 0.16 5.23 17.20; F82 0.94 4.49 18.19", "the path's end": "Si33 0.75 4.69 12.31; Si36 2.50 2.94 12.08; Si45 -1.85 7.26 14.03; Si48 1.02 4.42 14.61; Si49 3.25 5.03 15.13; Si56 0.41 2.19 15.13; F81 -0.91 6.20 13.22; F82 0.09 5.34 15.58"}, "notes_on_the_results": {"doubts": ["By the path's end, Si33–Si45 and Si36–Si48 parted too. The search didn't ask for that, and the energies include it."]}, "run_times": ["search for the step's paths with the learned potential PET-MAD and D3(BJ), 2 runs (82 atoms): 1,302 to 6,711 s each on 16 vCPUs (AMD EPYC).", "starts for a second search with the learned potential PET-MAD and D3(BJ), 2 runs (82 atoms): 182 to 307 s each on 8 vCPUs (AMD EPYC).", "searches for saddles and their ends with a learned potential, and not DFT, 2 runs (82 atoms): 141 to 146 s each on one shared H100.", "search for the lowest product with the learned potential PET-MAD and D3(BJ) (82 atoms): 133 s on 16 vCPUs (Intel Xeon).", "r²SCAN+rVV10 relaxation, with the learned potential PET-MAD choosing the steps, 5 runs (80 to 82 atoms): 26 to 70 s each on 16 vCPUs (AMD EPYC, Intel Xeon).", "r²SCAN+rVV10 single point, with a search for lower electronic states, 7 runs (80 to 82 atoms): 55 to 217 s each on 16 vCPUs (AMD EPYC, Intel Xeon).", "r²SCAN+rVV10 relaxation of a molecule in the DFT code, with the learned potential PET-MAD choosing the steps (2 atoms): 16 s on 8 vCPUs (AMD EPYC).", "r²SCAN+rVV10 single point of a molecule in the DFT code, with a search for lower electronic states (2 atoms): 18 s on 8 vCPUs (AMD EPYC).", "rev-vdW-DF2 single point of a molecule in the DFT code, with a search for lower electronic states (2 atoms): 8 s on 8 vCPUs (AMD EPYC).", "RPBE single point of a molecule in the DFT code, with a search for lower electronic states (2 atoms): 5 s on 8 vCPUs (AMD EPYC).", "HSE06-D3(BJ) single point of a molecule in the DFT code, with a search for lower electronic states (2 atoms): 14 s on 8 vCPUs (AMD EPYC).", "ωB97M-V single point of a molecule in the DFT code, with a search for lower electronic states (2 atoms): 33 s on 8 vCPUs (AMD EPYC).", "rev-vdW-DF2 single point, with a search for lower electronic states, 5 runs (80 to 82 atoms): 30 to 135 s each on 16 vCPUs (AMD EPYC, Intel Xeon).", "RPBE single point, with a search for lower electronic states, 5 runs (80 to 82 atoms): 23 to 53 s each on 16 vCPUs (AMD EPYC, Intel Xeon).", "HSE06-D3(BJ) single point, with a search for lower electronic states, 4 runs (80 to 82 atoms): 13 to 16 s each on one H200.", "ωB97M-V single point, with a search for lower electronic states, 4 runs (80 to 82 atoms): 30 to 36 s each on one H200.", "r²SCAN+rVV10 force constants by finite differences in the DFT code, 4 runs (80 to 82 atoms): 610 to 945 s each on 16 vCPUs (AMD EPYC 9755).", "r²SCAN+rVV10 force constants by finite differences in the DFT code (2 atoms): 20 s on 8 vCPUs (AMD EPYC).", "r²SCAN+rVV10 search for saddles and their ends in the DFT code, with the learned potential PET-MAD choosing the steps (82 atoms): 423 s on 16 vCPUs (AMD EPYC).", "search for open lines to the bond with the learned potential PET-MAD and D3(BJ) (82 atoms): 515 s on 16 vCPUs (AMD EPYC).", "search for an intact product with the learned potential PET-MAD and D3(BJ) (82 atoms): 277 s on 16 vCPUs (AMD EPYC).", "HSE06-D3(BJ) single point, with a search for lower electronic states (82 atoms): 346 s on 16 vCPUs (Intel Xeon).", "ωB97M-V single point, with a search for lower electronic states (82 atoms): 1,234 s on 16 vCPUs (Intel Xeon)."]}